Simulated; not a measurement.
{"material": "amorphous Sn₇₂Si₁₉In₉ oxide", "family": "amorphous oxide semiconductors", "design": {"base": "Sn", "second": "In", "second_percent": 9, "third": "Si", "third_percent": 19, "fourth": null, "fourth_percent": 0}, "nominal_atomic_percent": {"In": 3.05, "O": 66.16, "Si": 6.43, "Sn": 24.37}, "method": "One cell of this glass, which learned potentials quenched from the melt and DFT then relaxed. One cell's values scatter about the glass's. Springs kept the hot anions from pairing. So fast a quench leaves more disorder than a real glass has, and the composition may really crystallise or unmix. VASP then calculated the cells in r²SCAN+rVV10 at one k-point, without spin. A cell counts as relaxed if no force is over 0.15 eV/Å. A learned potential proposes how the ions follow a strain or a field, and directions in which it slides are pinned. That can leave one cell's modulus a fifth too high. The moduli are Voigt's averages, an upper bound. Neighbours are counted within 1.32 times the cation's usual distance to its three nearest anions, and their means are over the cations. The mean bond length averages each kind of bond's median. The formation energy is from the elements' crystals and molecules, whose runs had their own cutoff and k-meshes, with no correction. The electrons' responses are plain r²SCAN's. ε∞ is from our DFT code, by perturbation theory on a 3×3×3 mesh, with the cells as VASP had relaxed them. The ions' part of κ is VASP's, with Born charges from a finite field at one k-point. The spectrum is VASP's, of independent electrons on a 3×3×3 mesh, with the empty bands raised by HSE06's shift. Tauc's line is fitted where α is 30,000 to 200,000 per cm, and no gap is given where it ends well below the cells' lowest transitions. The index is at 633 nm, from our DFT code's ε∞, with that spectrum's dispersion.", "check_against_measurements": {"summary": "Against measurements on dense films and bulk glasses of oxides and oxynitrides, this method's mean error, and its root-mean-square error in a change, were: density 1% low and 5% (45 cases); Young's modulus 18% low and 21% (29 cases); index 1% high and 3% (34 cases); dielectric constant κ 3% low and 37% (76 cases); Tauc gap 13% low and 23% (31 cases, and 1 with no value). Over amorphous materials of all sorts, they were 1% high and 2% for 50 bond lengths, and 1% high and 13% for 53 coordination numbers. No formation energy or thermal conductivity was compared. Those cases had ε∞ from VASP's finite field at one k-point, so the index and κ with our DFT code's ε∞ haven't been compared with measurements.", "properties": {"density": {"bar": "met", "least_change_taken_as_resolved": "12%"}, "Young's modulus": {"bar": "missed, with an error in a change of 21% (23% among films), against a bar of 11% and 64% for predicting no change", "least_change_taken_as_resolved": "26%"}, "refractive index": {"bar": "missed, with an error in a change of 4.1% among films, against a bar of 3.5% and 19% for predicting no change", "least_change_taken_as_resolved": "7%"}, "dielectric constant κ": {"bar": "missed, with an error in a change of 37% (45% among films), against a bar of 15% and 90% for predicting no change", "least_change_taken_as_resolved": "57%"}, "mean bond length": {"bar": "missed, with an error in a change of 2.7% among films, against a bar of 2% and 22% for predicting no change", "least_change_taken_as_resolved": "4%"}, "mean coordination number": {"bar": "missed, with an error in a change of 13% (15% among films), against a bar of 10% and 69% for predicting no change", "least_change_taken_as_resolved": "17%"}}}, "atoms_in_the_cell": {"In": 2, "O": 67, "Si": 7, "Sn": 25}, "density_g_per_cm3": 5.743, "youngs_modulus_gpa": 101.507, "mean_coordination": 5.471, "mean_bond_length_angstrom": 2.0, "formation_energy_ev_per_atom": -1.961, "static_dielectric_constant": 12.774, "refractive_index": 2.004, "bulk_modulus_gpa": 94.745, "shear_modulus_gpa": 38.408, "electronic_dielectric_constant": 3.851, "hse06_gap_between_levels_at_gamma_ev": 2.555, "failures": [], "structure_from_the_learned_potential": {"cubic_cell_side_angstrom": 10.916, "positions_angstrom": {"In": [[4.277, 1.58, 8.33], [4.682, 10.156, 0.491]], "O": [[6.292, 7.111, 4.59], [6.502, 0.21, 0.921], [4.923, 5.649, 6.03], [4.602, 9.087, 9.641], [1.594, 9.931, 4.204], [2.002, 9.946, 10.412], [10.453, 0.843, 4.063], [10.484, 0.717, 7.548], [5.418, 1.428, 5.249], [10.5, 5.919, 1.47], [6.583, 10.095, 5.615], [1.355, 2.294, 3.055], [5.774, 6.628, 0.163], [4.177, 10.235, 4.452], [4.21, 3.095, 6.841], [8.295, 2.128, 5.978], [7.499, 8.923, 9.987], [10.451, 5.69, 6.308], [3.628, 3.863, 9.455], [6.389, 8.237, 7.39], [10.195, 9.671, 5.325], [10.033, 3.565, 3.984], [6.269, 4.502, 7.724], [3.793, 7.203, 3.492], [7.107, 0.672, 3.314], [6.346, 3.761, 10.113], [3.999, 8.383, 6.364], [3.985, 1.739, 2.55], [6.074, 9.153, 2.052], [1.341, 7.993, 1.429], [8.379, 1.413, 10.0], [8.334, 7.918, 5.943], [4.558, 6.773, 8.52], [1.623, 3.82, 0.729], [3.011, 10.094, 1.81], [8.333, 10.083, 7.617], [9.831, 2.143, 1.808], [0.408, 1.674, 10.275], [5.935, 3.732, 4.367], [8.085, 9.265, 3.45], [6.443, 2.926, 1.539], [1.979, 7.4, 8.921], [2.34, 1.255, 5.397], [0.393, 4.701, 9.082], [2.323, 4.97, 7.078], [4.715, 1.113, 10.277], [7.866, 4.77, 5.802], [1.422, 7.502, 5.833], [1.515, 5.79, 3.066], [0.405, 10.428, 1.656], [0.441, 2.81, 6.233], [9.066, 3.368, 8.076], [2.177, 1.795, 8.488], [3.156, 4.087, 4.335], [6.54, 1.802, 7.993], [8.83, 10.454, 1.597], [8.361, 5.115, 0.069], [9.943, 7.141, 10.197], [10.237, 10.204, 9.895], [4.48, 10.794, 7.19], [4.256, 4.691, 2.1], [1.727, 10.062, 7.475], [10.438, 7.91, 7.711], [8.431, 7.436, 1.426], [7.72, 6.466, 8.439], [6.53, 5.659, 2.631], [10.622, 7.783, 3.46]], "Si": [[5.111, 10.784, 5.706], [10.595, 2.282, 3.21], [7.267, 10.365, 2.26], [9.275, 6.399, 0.539], [1.644, 9.536, 1.024], [0.574, 6.838, 2.334], [7.446, 9.181, 6.583]], "Sn": [[4.846, 5.545, 3.99], [9.641, 3.816, 5.943], [3.284, 8.62, 8.141], [6.518, 1.845, 10.707], [9.233, 8.633, 9.133], [7.066, 7.57, 2.818], [0.839, 6.204, 7.882], [5.945, 4.844, 0.918], [2.769, 0.528, 3.482], [5.792, 2.097, 3.266], [7.902, 4.59, 9.089], [8.537, 1.293, 7.864], [10.364, 7.675, 5.663], [6.422, 3.053, 6.238], [6.824, 6.385, 6.434], [2.364, 4.067, 2.463], [1.671, 3.377, 9.775], [2.332, 3.264, 5.94], [6.111, 7.651, 9.432], [2.916, 8.365, 4.771], [0.621, 0.216, 5.877], [0.986, 0.181, 9.023], [4.206, 4.957, 7.88], [10.044, 9.842, 3.254], [9.871, 0.774, 0.402]]}}, "structure_relaxed_by_dft": {"cubic_cell_side_angstrom": 10.89, "positions_angstrom": {"In": [[4.263, 1.55, 8.312], [4.676, 10.132, 0.498]], "O": [[6.272, 7.093, 4.584], [6.497, 0.216, 0.91], [4.905, 5.622, 6.021], [4.596, 9.076, 9.617], [1.562, 9.904, 4.163], [2.004, 9.925, 10.374], [10.412, 0.848, 4.052], [10.452, 0.725, 7.539], [5.383, 1.415, 5.243], [10.484, 5.885, 1.472], [6.554, 10.061, 5.588], [1.34, 2.278, 3.031], [5.769, 6.618, 0.176], [4.144, 10.209, 4.42], [4.206, 3.079, 6.838], [8.252, 2.119, 5.965], [7.487, 8.921, 9.982], [10.425, 5.672, 6.297], [3.611, 3.859, 9.452], [6.379, 8.225, 7.38], [10.168, 9.651, 5.331], [9.995, 3.574, 3.964], [6.268, 4.492, 7.71], [3.794, 7.18, 3.453], [7.102, 0.675, 3.311], [6.326, 3.761, 10.082], [4.004, 8.345, 6.313], [3.963, 1.753, 2.541], [6.062, 9.133, 2.043], [1.339, 7.972, 1.429], [8.364, 1.42, 9.978], [8.318, 7.894, 5.922], [4.567, 6.759, 8.495], [1.63, 3.835, 0.729], [3.008, 10.07, 1.804], [8.312, 10.065, 7.6], [9.789, 2.15, 1.79], [0.436, 1.669, 10.266], [5.917, 3.718, 4.356], [8.074, 9.242, 3.444], [6.428, 2.91, 1.53], [2.003, 7.382, 8.889], [2.336, 1.243, 5.381], [0.368, 4.697, 9.081], [2.307, 4.95, 7.081], [4.674, 1.119, 10.272], [7.845, 4.777, 5.774], [1.426, 7.489, 5.803], [1.518, 5.767, 3.081], [0.413, 10.412, 1.648], [0.426, 2.784, 6.192], [9.051, 3.358, 8.055], [2.166, 1.801, 8.434], [3.144, 4.066, 4.34], [6.51, 1.778, 8.002], [8.817, 10.424, 1.587], [8.336, 5.096, 0.083], [9.925, 7.114, 10.171], [10.218, 10.178, 9.872], [4.444, 10.731, 7.176], [4.252, 4.681, 2.088], [1.712, 10.037, 7.436], [10.416, 7.895, 7.693], [8.43, 7.424, 1.437], [7.718, 6.463, 8.43], [6.543, 5.634, 2.63], [10.592, 7.756, 3.453]], "Si": [[5.079, 10.737, 5.683], [10.551, 2.284, 3.195], [7.261, 10.343, 2.252], [9.26, 6.376, 0.548], [1.645, 9.512, 1.015], [0.579, 6.812, 2.336], [7.433, 9.163, 6.558]], "Sn": [[4.837, 5.528, 3.983], [9.604, 3.811, 5.92], [3.297, 8.613, 8.094], [6.492, 1.84, 10.662], [9.211, 8.61, 9.115], [7.05, 7.554, 2.815], [0.828, 6.197, 7.879], [5.946, 4.829, 0.924], [2.735, 0.537, 3.458], [5.777, 2.084, 3.256], [7.9, 4.585, 9.072], [8.508, 1.288, 7.851], [10.343, 7.652, 5.646], [6.383, 3.042, 6.229], [6.798, 6.375, 6.427], [2.37, 4.048, 2.466], [1.657, 3.371, 9.755], [2.325, 3.243, 5.948], [6.102, 7.646, 9.422], [2.904, 8.345, 4.726], [0.608, 0.231, 5.863], [0.985, 0.184, 8.992], [4.197, 4.942, 7.878], [10.036, 9.815, 3.251], [9.852, 0.773, 0.399]]}}, "run_times": ["r²SCAN response to a field in our DFT code, 4 runs (100 to 101 atoms): 27 to 34 s each on one H100."]}